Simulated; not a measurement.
{"formula": "Ca3ZnGe3", "space_group": "C2/m", "property": "plasma frequency and Fermi velocity", "method": {"name": "r²SCAN", "program": "The DFT code and BoltzTraP2 26.3.1", "known_error": "In our tests on 28 metals, its plasma frequencies missed the measured ones by 13% in the median and were mostly too high, most of all in the magnets Fe and FeSn, at 1.7 and 2.6 times the measured."}, "notes": ["BoltzTraP2 interpolated the bands from 1564 irreducible k-points. The sums over the Fermi surface are at 300 K, without spin–orbit coupling. The plasma frequency is Drude's, unscreened. All electrons are taken to have one mean free path λ, which isn't calculated. Correlations that make electrons heavier are left out."], "caution": "Some of these results are doubtful; see the notes after them.", "structure": {"cell": {"a": 10.676, "b": 4.516, "c": 14.194, "beta": 110.88}, "sites": [["Ca", "4i", 0.0347, 0, 0.3812], ["Ca", "4i", 0.0977, 0, 0.9222], ["Ca", "4i", 0.2436, 0, 0.226], ["Zn", "4i", 0.2577, 0, 0.6023], ["Ge", "4i", 0.3698, 0, 0.4603], ["Ge", "4i", 0.388, 0, 0.9239], ["Ge", "4i", 0.4596, 0, 0.7682]], "relaxed_in": "r²SCAN", "starting_structure": "a calculated one from the Alexandria database"}, "values": {"plasma_frequency_eV": 1.39, "rms_fermi_velocity_1e5_m_per_s": 2.98, "resistivity_times_mean_free_path_1e-16_ohm_m2": 85.1, "lowest_plasma_frequency_eV": 1.1, "highest_plasma_frequency_eV": 1.64, "resistivity_times_mean_free_path_along_best_axis_1e-16_ohm_m2": 70.1, "resistivity_times_mean_free_path_along_worst_axis_1e-16_ohm_m2": 114}, "ground_state": {"method": "r²SCAN", "program": "dft", "energy_above_hull_meV_per_atom": 29, "magnetic_order": "none"}, "notes_on_the_results": {"notes": ["The plasma frequency is 1.64 eV along b, 1.39 normal to the bc plane and 1.10 along c, with a root mean square of 1.39. On their own k-mesh, these sums have 0.19 states per eV and atom at the Fermi level.", "The resistivity times λ is 70.1 × 10⁻¹⁶ Ω m² along b, 81.7 at 5° from the normal to the bc plane and 114 at 5° from c, with a harmonic mean of 85.1.", "In this method it has few carriers, whose number rests on a slight overlap of the bands, so these figures are only rough."]}, "run_times": {"this_property": ["r²SCAN single point with band energies, 7 runs (14 atoms, 144 k-points): from 16 s (bands at 69 k-points) to 92 s (bands at 1,564 k-points) on 16 vCPUs (AMD EPYC), summing to 5.5 min.", "BoltzTraP2, band interpolation and Boltzmann transport, 4 runs (14 atoms, 6 bands): from 2 s (507 irreducible k-points) to 12 s (1,564 irreducible k-points) on 4 vCPUs (AMD EPYC), summing to 20 s.", "Together these used 89 vCPU-minutes."]}}